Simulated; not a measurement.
{"formula": "Na3Ba7Pt2", "space_group": "Cmmm", "property": "orbital make-up of the electronic states", "method": {"name": "r²SCAN, with Löwdin's projections of the states", "program": "our DFT code", "known_error": "In our tests on 61 crystals, our DFT code and VASP agreed within 0.05 eV on a centre and 1 point on a share nine times in ten, but another choice of orbitals often changes a share by 10 to 60% of itself, and typically moves a centre by 0.1 eV, or by 0.3 for an early metal's d and 0.7 for a metal's p."}, "notes": ["Our DFT code projects the states on free atoms' orbitals, made orthogonal by Löwdin's method, and our own script averages over energy, so counts and shares are approximate.", "A shell's centre is the mean energy of the middle 80% of its filled states, over all its element's atoms, and its marks are the means around their 10% and 90% points. Its count includes its share of the bonds, so a formally empty shell has one too.", "Energies are from the Fermi level, and states are counted down to −12 eV, or −17 for Ba 5p. A shell may have gaps between its marks, so its centre is a mean and needn't be a level. Weight in a distant band can pull a mark far out, and the centre too.", "Densities of states are of both spins, and are converged to about 5%, except beside narrow peaks and in dips. Those at the Fermi level are averaged over about 0.1 eV, so beside a steep edge they take in its tail.", "The rest of the states lies in shells that aren't named, such as most elements' outer s, or in no orbital, as between the atoms. Most metals' empty p shells aren't projected on, so their neighbours' counts and shares take in part of that weight.", "The empty d shell of Ba is projected on for the shares, and not for the counts.", "The d shell of Ba is wide enough to take in part of the neighbours' states, so its weight at the Fermi level can be too high.", "These states are calculated without spin–orbit coupling, which would split Ba 5p and Pt 5d."], "values": {"filled_shells": {"Ba 5p": {"electrons_per_atom": 6.0, "centre_eV": -14.55, "lower_mark_eV": -14.9, "upper_mark_eV": -14.3}, "Pt 5d": {"electrons_per_atom": 9.5, "centre_eV": -3.15, "lower_mark_eV": -3.4, "upper_mark_eV": -2.8}}, "states_at_the_fermi_level_per_eV_per_atom": 0.69, "mean_states_per_eV_per_atom_in_ranges_from_the_fermi_level": {"−1.5 to 0 eV": 0.61, "−0.3 to 0 eV": 0.73, "0 to 0.3 eV": 0.64, "0 to 1.5 eV": 1.23}, "shares_at_the_fermi_level_percent": {"Ba 5d": 66, "Pt 5d": 1, "the rest": 32}, "states_at_the_fermi_level_per_eV_per_atom_of_its_element": {"Ba 5d": 0.79, "Pt 5d": 0.058}}, "structure": {"cell": {"a": 6.277, "b": 31.011, "c": 6.268}, "sites": [["Na", "2a", 0, 0, 0], ["Na", "4i", 0, 0.2047, 0], ["Ba", "2c", 0.5, 0, 0.5], ["Ba", "4i", 0, 0.3993, 0], ["Ba", "4j", 0, 0.1025, 0.5], ["Ba", "4j", 0, 0.2997, 0.5], ["Pt", "4j", 0, 0.3982, 0.5]], "relaxed_in": "r²SCAN", "starting_structure": "a calculated one from the Alexandria database"}, "ground_state": {"method": "r²SCAN", "program": "our DFT code", "energy_above_hull_meV_per_atom": 9, "magnetic_order": "none"}, "notes_on_the_results": {"notes": ["Within 1.5 eV of the Fermi level the density of states, per eV and atom and averaged over about 0.1 eV, is highest (2.23) at +0.80 eV. It stays above half of that from +0.48 to +1.08 eV. Within 1.5 eV of the Fermi level it is lowest (0.41) at the lower end of that range."]}, "run_times": {"this_property": ["Our DFT code, r²SCAN single point with density of states, 2 runs (12 atoms, 6×6×6 k-mesh, 11×11×11 k-mesh for the density of states): 1.9 to 2.4 min each on 16 vCPUs (Intel Xeon).", "Of these, the runs added for the analysis of the shells (methods run: r²SCAN) used 31 vCPU-minutes.", "Of these, the runs added for the analysis of the Fermi level (methods run: r²SCAN) used 38 vCPU-minutes.", "A calculation may also rest on runs that weren't added for it."]}}